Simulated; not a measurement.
{"property": "migration barrier of a dopant or an impurity", "host": "SiC", "host_structure": "4H", "guest": "Mo", "defect": "interstitial Mo", "charge": 1, "unpaired_electrons": 1, "choice_of_charge": "A rough first look in r²SCAN tried the charges +4, +3, +2, +1 and 0. This one was taken as the lowest of those over part of the gap. It needn't be the stable one at a given Fermi level.", "definition": "The highest point of the lowest path that was found on which the guest can travel without end in at least one direction, counted from the defect's lowest form (a form is a relaxed local minimum), at a fixed charge and spin. As for diffusion in equilibrium, the path needn't pass through that form, though a guest that starts there has to get out of it first. The guest may take a host atom's site while that atom stays beside it (within 3.3 Å for the lowest form, unless the path has a lower one, and about 4.7 Å on the way, or 0.3 Å more in the larger cell). It leaves out the energy to form the defect, and any trapping at others.", "method": "Plane-wave PAW DFT in our DFT code, on the host's r²SCAN lattice, with the supercell fixed and all atoms free. Forms were relaxed from many starts and joined by climbing-image elastic bands, in r²SCAN at 420 eV, in 96 sites with one mean-value k-point. The search then went on from its low forms and hops in 400 sites with one mean-value k-point. In all it took 255 relaxations and 244 bands in r²SCAN. r²SCAN's barrier is from single points on the deciding structures, at 520 eV with 2×2×2 k-points. HSE06's adds to each of those the change from r²SCAN to HSE06 in the 96-site cell, where both relaxed the forms and the bands. HSE06 had no search of its own. The number of unpaired electrons was held, and a path on which it changes could be lower. A charged cell has a uniform background, and no correction, which would nearly cancel in a barrier. There is no zero-point, thermal, spin–orbit or added dispersion term.", "known_errors": "Against measured barriers of interstitials, r²SCAN missed 13 in covalent semiconductors, mostly silicon, by 0.11 eV on average (at worst 0.75 too low); 5 of H, Li and He in TiO₂, SnO₂ and In₂O₃ by 0.42 eV on average (at worst 1.15 too low); and 10 loosely measured ones, most in nitrides, by 0.43 eV on average (at worst 1.15 too low). HSE06 did about as well. None was of a halogen or in HfO₂, ZrO₂ or Al₂O₃, and a measured barrier can include trapping or be along a harder direction. The search can miss a lower form or path. A second one, with other random starts and twice the effort, moved 3 of 97 barriers by over 0.1 eV. VASP, on the same structures, came within 0.02 eV of 18 r²SCAN barriers of closed-shell defects in hosts with a gap, on average, and 0.11 at worst.", "migration_barrier_eV": {"r2SCAN": 3.32, "HSE06": 3.55}, "r2SCAN_barrier_is_for_travel": "within the (0 0 1) plane", "directions": {"about": "These are r²SCAN's as relaxed, and those by extent count from form A. Directions and planes are in the conventional cell, and stand for their equivalents, which together may span more dimensions than one path does. All but the lowest had a lighter search, and so are upper bounds.", "r2SCAN_barriers_by_extent_of_travel_eV": {"within the (0 0 1) plane": 3.35}}, "path": {"about": "Structures and energies here are r²SCAN's as relaxed, before the final single points, and energies count from form A. A letter stands for all of a form's copies by symmetry, and a hop may be taken either way. Up to five of the lowest forms are listed, with those on the path. Other atoms than those named may lie well off their sites.", "forms": {"A": {"r2SCAN_energy_eV": 0.0, "is": "Mo between the sites. Nearest to the guest are 3 Si at 2.19 to 2.20 Å, 6 C at 2.20 to 2.32 Å and at least 3 Si at 2.56 Å."}, "B": {"r2SCAN_energy_eV": 1.07, "is": "Mo between the sites. Nearest to the guest are 4 Si at 2.16 to 2.18 Å and 6 C at 2.21 to 2.29 Å."}, "C": {"r2SCAN_energy_eV": 1.59, "is": "Mo between the sites. Nearest to the guest are 1 C at 1.80 Å, 3 C at 2.20 to 2.21 Å and 1 Si at 2.25 Å."}, "D": {"r2SCAN_energy_eV": 1.68, "is": "Mo between the sites. Nearest to the guest are 1 C at 1.80 Å, 3 C at 2.21 Å and 2 Si at 2.25 Å."}, "E": {"r2SCAN_energy_eV": 1.72, "is": "Mo between the sites. Nearest to the guest are 1 C at 1.81 Å, 3 C at 2.21 to 2.22 Å and 2 Si at 2.25 to 2.26 Å."}, "F": {"r2SCAN_energy_eV": 2.6, "is": "Mo on a site of Si, with a displaced Si atom 2.3 Å from it. Nearest to the guest are 2 C at 1.98 to 1.99 Å, 2 C at 2.21 to 2.22 Å and 1 Si at 2.29 Å."}}, "hops": [{"hop": 1, "between": ["B", "F"], "largest_moves": "Si by 1.9 Å and Mo by 1.7 Å", "r2SCAN_energies_along_it_eV": [1.07, 1.16, 1.89, 2.79, 3.35, 3.2, 2.6], "is_the_highest": true, "its_moments_or_occupations_change_on_the_way": true}], "a_sequence_of_hops_that_repeats": [1, 1], "at_the_highest_saddle": "Nearest to the guest are 3 C at 1.99 to 2.15 Å and 1 Si at 2.19 Å.", "r2SCAN_top_of_the_lowest_path_found_that_passes_through_A_as_relaxed_eV": 3.39, "in_HSE06": "Its value is from another path than this one, which comes close in r²SCAN."}, "other_spins_with_energies_over_this_lowest_form": [{"unpaired_electrons": 3, "lowest_form_eV": {"r2SCAN_in_the_smaller_cell": 1.03}, "top_of_its_path_eV": {"r2SCAN_in_the_smaller_cell": 3.42}}], "r2SCAN_as_relaxed_by_sites_in_the_supercell_eV": {"96": 3.22, "400": 3.35, "96, for the larger cell's form and saddle": 3.38}, "structures": {"about": "The cells are the host's r²SCAN ones. The atoms are those within 4.5 Å of the guest, in Å from it, as r²SCAN relaxed them. The saddle needn't lie beside the lowest form.", "space_group": "P6_3mc (186)", "conventional_cell_ang": [[3.078, 0.0, 0.0], [-1.539, 2.665, 0.0], [0.0, 0.0, 10.077]], "supercell_ang": [[15.388, 0.0, 0.0], [-7.694, 13.326, 0.0], [0.0, 0.0, 20.153]], "lowest_form": ["Mo 0.00 0.00 0.00", "Si 0.00 -2.00 -0.89", "Si -1.74 1.01 -0.89", "Si 1.74 1.00 -0.89", "C 0.00 -1.86 1.17", "C -1.61 0.93 1.16", "C 1.61 0.93 1.16", "C -1.57 -0.91 -1.43", "C 1.57 -0.91 -1.44", "C 0.00 1.82 -1.44", "Si -1.60 -0.92 1.77", "Si 1.60 -0.92 1.77", "Si 0.00 1.85 1.77", "Si -3.10 -1.79 -0.79", "Si 3.10 -1.79 -0.79", "Si 0.00 3.58 -0.79", "C -3.10 -1.79 1.10", "C 3.10 -1.79 1.10", "C 0.00 3.58 1.10", "Si -1.54 -0.89 -3.33", "Si 1.54 -0.89 -3.33", "Si 0.00 1.78 -3.33", "C 0.00 0.00 -3.94", "C 0.00 -3.68 -1.48", "C -3.19 1.84 -1.48", "C 3.19 1.84 -1.48", "Si 0.00 -3.60 1.74", "Si -3.11 1.80 1.74", "Si 3.12 1.80 1.74", "C -1.54 -0.89 3.63", "C 1.55 -0.89 3.63", "C 0.00 1.78 3.63", "Si 0.00 0.00 4.25"], "highest_saddle": ["Mo 0.00 0.00 0.00", "C -0.71 -0.41 1.82", "C 0.99 -1.38 -1.06", "C -0.72 1.70 -1.10", "Si -1.91 0.15 -1.05", "Si 0.88 0.51 2.30", "Si 2.49 -0.43 -0.38", "Si 0.88 2.37 -0.36", "C 2.38 -0.41 1.54", "C 0.82 2.28 1.55", "C 2.37 1.37 -1.01", "Si -2.27 0.48 2.18", "Si -0.72 -2.21 2.21", "Si 0.83 -3.09 -0.37", "C -2.64 -1.48 -1.15", "Si 0.83 -1.31 -2.92", "Si -2.25 2.44 -0.31", "Si -0.71 1.44 -2.97", "C 0.82 -3.07 1.53", "C -2.25 2.28 1.55", "C -0.73 -0.41 -3.51", "Si -2.28 -3.11 -0.37", "Si 2.37 -2.19 2.17", "Si -0.71 3.17 2.19", "Si 2.37 1.37 -2.91", "C -3.67 1.28 -1.01", "Si -2.35 -1.36 -2.99", "Si -4.01 -0.54 -0.31", "C -2.26 -3.07 1.52", "C -3.82 -0.43 1.54", "C -0.72 -3.95 -1.00", "C 0.85 0.50 4.14", "C 2.37 -0.40 -3.53", "C 3.96 -1.31 -1.00", "C 0.85 4.10 -1.00", "C 0.85 2.28 -3.56"]}, "warnings_in_any_run_including_those_set_aside": {"cutoff_below_recommended": "The cutoff of 420 eV is below the recommended 500 eV.", "changed_spin": "The magnetic moment of an atom or the cell changed by 0.2 Bohr magnetons between two SCF runs.", "lost_moment": "An atom or the cell lost its initial magnetic moment.", "changed_orbitals": "An atom's p, d or f electrons moved to other orbitals or atoms between two SCF runs.", "neb_electronic_states": "The barrier may be based on energies from two different electronic states.", "neb_end_point": "The last end point has a residual force of 0.0758 eV/Å, so the barrier from this end point is underestimated.", "band_order_not_read": "Two electronic states cross at the path's highest point."}, "run_times": ["a first look at one charge, with several r²SCAN relaxations side by side, in our DFT code (97 atoms): 371 s on 16 vCPUs (AMD EPYC).", "a stretch of the search, which is many r²SCAN relaxations and elastic bands, in our DFT code, 7 runs (97 atoms): 845 to 6,775 s each on 16 vCPUs (AMD EPYC).", "a stretch of the search, which is many r²SCAN relaxations and elastic bands, in our DFT code, 5 runs (97 to 401 atoms): 949 to 11,606 s each on 32 vCPUs (AMD EPYC).", "r²SCAN single point, in our DFT code, 7 runs (97 atoms): 12 to 22 s each on 16 vCPUs (AMD EPYC).", "r²SCAN single point, at the higher cutoff and on the finer mesh, in our DFT code, 4 runs (401 atoms): 648 to 804 s each on 16 vCPUs (AMD EPYC).", "relaxations in r²SCAN and then in HSE06, in our DFT code (97 atoms): 130 s on 16 vCPUs (AMD EPYC).", "elastic bands in r²SCAN and then in HSE06, with their ends' relaxations, in our DFT code, 3 runs (97 atoms): 1,424 to 2,290 s each on 16 vCPUs (AMD EPYC).", "HSE06 single point, in our DFT code (97 atoms): 91 s on 16 vCPUs (AMD EPYC)."]}